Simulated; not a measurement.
{"film": "amorphous Ga–Zn oxide (Ga:Zn = 1:1)", "defect": "one added H", "method": "Plane-wave PAW DFT in VASP 6.6.1, with the potentials In_d, Ga_d_GW, Zn, O and H, at 450 eV, in a periodic amorphous cell of about 72 metal atoms, made self-consistent at the one k-point (¼, ¼, ¼). Each run begins with a rough one in PBEsol, which in a charged cell gives a BRMIX warning, as it starts from neutral atoms. Every run is a single point at a structure that r²SCAN relaxed in our DFT code, in a cell that a learned potential had quenched. A defect's structure is a minimum from a search about one site. It needn't be the lowest there, nor its charge the stable one. The cell has one defect for about 100 O, and a uniform background cancels any charge. Its O are matched to the perfect film's by the least movement, which also names any vacant site, and a distance from the defect is from the nearest of that site and its H. The O K edge is the absorption of X-rays by one O's 1s electron, in the dipole approximation, as the mean of three polarisations. The cell is made self-consistent, without spin, with a whole 1s electron or half of one taken from that O and from the cell, in the meta-GGA r²SCAN or LAK. With that density held, the empty levels are found at four special k-points. A line's energy is its level, plus the cost in total energy of the whole hole in the same functional, plus one constant for each method, which puts crystalline ZnO's highest peak at 537.6 eV, the median of seven published spectra, which span 1.1 eV. Lines are Gaussians, 1 eV wide at half height, and there are no vibrations or excitations of a second electron. Everything is for 528 to 548 eV. The edge is where the cross-section first reaches 0.25 Mb, the mean energy is weighted by it, and a peak is a maximum that stands out by 3% of the highest. An initial-state shift is the depth of r²SCAN's 1s level with no hole, less the mean in the perfect cell. For that, the levels of the half of the atoms that lie furthest from the defect are aligned with the perfect cell's. The O is the hydroxyl's, or at a vacancy the one within 4 Å whose level the vacancy changes most, up or down. It's compared with the O at the same site of the perfect film. A film's spectrum would be the mean over all its O. The initial-state shifts aren't corrected for the charged defect's periodic images or background. In, Ga and Zn count as bonded to O within 2.65, 2.35 and 2.5 Å, and to H within 2.45, 2.2 and 2.25, and H to O within 1.3.", "film's_making": "The film is modelled by 8 cubic, periodic and stoichiometric cells of 162 atoms, with no surface and no hydrogen of their own. A learned potential cooled each from a melt, at 10 K/ps from 1,900 to 700 K, at no pressure. r²SCAN relaxed the cells to zero pressure, though a cube keeps a shear stress of about 1 GPa, and aged them: it put a vacancy (neutral, and +2) or a proton at each O, or a hydride beside each metal atom, relaxed, undid that and relaxed again, and kept any form that was over 0.04 eV lower with no O–O or metal–metal bond. A wider search can still find lower ones. A sputtered or ALD film isn't made so, and its structure may differ.", "known_errors": "At three sites in r²SCAN with a whole hole, a 3×3×3 mesh in place of the four k-points changed the cross-section by 1% on average, and moved the edge and peaks by at most 0.1 eV, though a faint peak can come or go. No larger cell was tried, and no second code has repeated a spectrum.", "lab_check": "Six measured peaks of crystalline β-Ga₂O₃, In₂O₃ and Mg(OH)₂ were compared with our nearest ones. On the scale that we had fixed beforehand, from the highest peaks of ZnO and MgO, r²SCAN's with a whole hole were 1.0 eV off on average, or 30% of the peaks' spacing, which misses our bar of 15%. That matched different peaks of MgO, so after seeing the spectra we set the scale here on ZnO alone. On it the miss is 0.5 eV (15%) with a whole hole in either functional, which is no fresh test. Half a hole does as well on the oxides, but gives no separate first peak in the hydroxide. The heights weren't checked, and we found no measured spectrum of a film like these or of a defect.", "series": "O K edges: added H atoms in amorphous Ga–Zn oxide (Ga:Zn = 1:1)", "cell": {"name": "cell 6, site 135", "atoms_with_no_defect": "Ga36 Zn36 O90", "side_Å": 12.66, "film's_density_g/cm³": 5.17}, "charge": "+1", "hydrogen_is": "a hydroxyl", "atoms_within_4_Å_of_the_defect_or_described_below,_by_their_numbers_in_this_cell,_xyz_in_Å": "H 162: 0.00 0.00 0.00; O 116: 0.65 -0.72 -0.07; O 113: 0.24 2.34 -0.57; Ga 28: 2.04 -0.61 1.19; O 88: -1.65 -0.21 1.94; Zn 38: 1.21 -1.27 -2.04; Ga 24: 1.73 1.68 -1.41; Zn 36: -0.62 -1.95 1.91; O 135: 1.15 0.52 -2.73; O 149: 2.85 0.98 -0.10; O 125: -1.27 -2.77 0.26; O 132: 1.20 -1.58 2.68; O 83: -2.22 -0.77 -2.38; Ga 22: -2.43 -2.08 -1.10; Zn 43: -1.57 2.84 -1.25; O 92: -2.67 2.29 0.19; O 110: 2.61 0.60 2.52; Ga 18: 0.65 3.56 0.76; Ga 3: 0.10 -3.63 -0.74; O 97: 0.29 -2.90 -2.38; Ga 21: -3.45 -0.47 1.57; O 94: 3.48 -1.52 0.73; Zn 46: -0.37 1.50 -3.57; Ga 16: -1.57 0.69 3.58; O 124: 0.17 1.23 3.80", "O": "atom 116", "is": "a hydroxyl's O", "neighbours_(and_how_many_O_each_metal_has)": "Ga at 1.88 Å (5 O), Zn at 2.12 Å (4 O); H at 0.970 Å", "from_the_defect_Å": 0.97, "in_the_perfect_film": "Ga at 1.80 Å (4 O), Zn at 1.98 Å (4 O), Ga at 2.02 Å (5 O)", "moved_from_there_Å": 0.63, "initial-state_shift_in_r²SCAN_eV": 1.02, "of_which_the_change_from_the_perfect_film_eV": 1.54, "absorption_in_the_perfect_film": {"cross-section_in_Mb_at_every_0.5_eV_from_528_eV": {"r²SCAN, whole hole": "0.00 0.00 0.00 0.00 0.00 0.01 0.05 0.14 0.29 0.49 0.68 0.88 0.99 0.99 1.02 1.00 0.83 0.67 0.59 0.65 0.74 0.65 0.51 0.43 0.45 0.57 0.65 0.64 0.59 0.52 0.42 0.37 0.35 0.32 0.31 0.32 0.33 0.36 0.38 0.39 0.40", "r²SCAN, half a hole": "0.00 0.00 0.00 0.00 0.00 0.02 0.06 0.14 0.25 0.37 0.53 0.72 0.89 1.05 1.16 1.15 1.01 0.82 0.76 0.86 0.90 0.79 0.62 0.52 0.60 0.75 0.83 0.82 0.77 0.64 0.52 0.48 0.42 0.38 0.37 0.37 0.39 0.42 0.43 0.45 0.46", "LAK, whole hole": "0.00 0.00 0.00 0.00 0.00 0.01 0.06 0.15 0.30 0.48 0.67 0.86 0.94 0.96 1.02 1.01 0.82 0.66 0.60 0.64 0.70 0.61 0.48 0.40 0.43 0.55 0.62 0.61 0.56 0.50 0.42 0.37 0.35 0.32 0.31 0.31 0.33 0.34 0.37 0.38 0.38"}, "peaks_in_eV_(and_Mb)": {"r²SCAN, whole hole": "535.2 (1.02), 538.0 (0.74), 541.2 (0.66)", "r²SCAN, half a hole": "535.2 (1.18), 537.8 (0.90), 541.1 (0.83)", "LAK, whole hole": "535.2 (1.03), 538.0 (0.70), 541.1 (0.63)"}, "edge_eV": {"r²SCAN, whole hole": 531.89, "r²SCAN, half a hole": 532.02, "LAK, whole hole": 531.84}, "mean_energy_eV": {"r²SCAN, whole hole": 538.58, "r²SCAN, half a hole": 538.93, "LAK, whole hole": 538.54}}, "absorption_with_the_defect": {"cross-section_in_Mb_at_every_0.5_eV_from_528_eV": {"r²SCAN, whole hole": "0.00 0.00 0.00 0.00 0.00 0.00 0.00 0.00 0.00 0.01 0.06 0.16 0.30 0.53 0.86 1.27 1.55 1.57 1.39 1.16 0.98 0.82 0.67 0.60 0.69 0.76 0.65 0.52 0.46 0.46 0.46 0.43 0.38 0.35 0.34 0.31 0.31 0.34 0.34 0.34 0.37", "r²SCAN, half a hole": "0.00 0.00 0.00 0.00 0.00 0.00 0.00 0.00 0.00 0.01 0.04 0.10 0.19 0.32 0.50 0.74 0.89 0.97 1.19 1.33 1.34 1.32 1.14 0.96 0.96 0.99 0.89 0.77 0.71 0.67 0.62 0.55 0.48 0.44 0.39 0.38 0.39 0.40 0.39 0.41 0.44", "LAK, whole hole": "0.00 0.00 0.00 0.00 0.00 0.00 0.00 0.00 0.00 0.02 0.10 0.22 0.34 0.56 0.92 1.35 1.55 1.43 1.21 1.05 0.93 0.79 0.66 0.58 0.64 0.73 0.66 0.53 0.46 0.45 0.46 0.43 0.39 0.35 0.33 0.31 0.30 0.32 0.32 0.31 0.34"}, "peaks_in_eV_(and_Mb)": {"r²SCAN, whole hole": "536.3 (1.59), 540.4 (0.76)", "r²SCAN, half a hole": "538.2 (1.35), 540.3 (0.99)", "LAK, whole hole": "536.0 (1.55), 540.5 (0.73)"}, "edge_eV": {"r²SCAN, whole hole": 533.84, "r²SCAN, half a hole": 534.25, "LAK, whole hole": 533.65}, "mean_energy_eV": {"r²SCAN, whole hole": 539.2, "r²SCAN, half a hole": 540.0, "LAK, whole hole": 539.14}}, "change_from_the_perfect_film_eV": {"edge": {"r²SCAN, whole hole": 1.95, "r²SCAN, half a hole": 2.23, "LAK, whole hole": 1.81}, "mean energy": {"r²SCAN, whole hole": 0.62, "r²SCAN, half a hole": 1.07, "LAK, whole hole": 0.6}}, "run_times": ["r²SCAN ground state, with core levels and field gradients, in VASP, 2 runs (162 to 163 atoms): 495 to 529 s each on 16 vCPUs (AMD EPYC, Intel Xeon).", "r²SCAN single point with a core hole, and its absorption at that density, in VASP, 2 runs (162 to 163 atoms): 1,375 to 1,621 s each on 16 vCPUs (Intel Xeon).", "r²SCAN single point with half a core hole, and its absorption at that density, in VASP, 2 runs (162 to 163 atoms): 1,223 to 1,849 s each on 16 vCPUs (AMD EPYC, Intel Xeon).", "LAK single point with a core hole, and its absorption at that density, in VASP, 2 runs (162 to 163 atoms): 1,404 to 1,987 s each on 16 vCPUs (Intel Xeon).", "LAK ground state, with core levels and field gradients, in VASP, 2 runs (162 to 163 atoms): 487 to 599 s each on 16 vCPUs (AMD EPYC, Intel Xeon)."]}